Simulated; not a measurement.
{"formula": "Sc2Co3Ni", "space_group": "R-3m", "property": "magnetocrystalline anisotropy and orbital moments", "method": {"name": "r²SCAN with spin–orbit coupling, in the projected form, by second variation, summed by tetrahedra, without the spins' canting", "program": "dft", "known_error": "On 20 ferromagnetic metals in our tests, given their measured structures and orders, it had the measured easy direction for 16 and the anisotropy constant within a factor of two for 10, but another order can reverse its sign. r²SCAN has no unique form for spins that can tilt. On 60 random magnets with small cells, in the DFT code but with smearing, older PAW data and coarser k-meshes, the spin–orbit part in its multicollinear form, which we trust less, differed from the projected form's by a median of 21%, and had the other sign for 6."}, "notes": ["The anisotropy field is 2K/M, the magnetic hardness is √(K/μ₀M²), and the bound on the energy product is for a coercivity as large as that field.", "The anisotropy is for 0 K, and includes the dipolar energy. We haven't tested the orbital moments against measurements.", "The remaining notes are on the crystal's structure and ground state.", "r²SCAN can give a metal moments that are too large, or that the real one lacks, and can choose the wrong order."], "values": {"anisotropy_constant_MJ_per_m3": 0.13, "anisotropy_energy_meV_per_magnetic_atom": 0.022, "easy_axis": "c", "direction_is_clear_of_the_k_point_error": true, "anisotropy_field_T": 0.73, "magnetic_hardness_parameter": 0.9, "bound_on_the_energy_product_kJ_per_m3": 39, "spin_magnetisation_T": 0.45, "orbital_moments_μB": {"spins along c": {"Sc": -0.005, "Co": 0.065}, "spins along a": {"Sc": -0.011, "Co": 0.062}}}, "structure": {"cell": {"a": 4.773, "c": 12.473}, "sites": [["Sc", "6c", 0, 0, 0.3797], ["Co", "9d", 0.5, 0, 0.5], ["Ni", "3a", 0, 0, 0]], "relaxed_in": "r²SCAN", "starting_structure": "a calculated one from the Alexandria database"}, "ground_state": {"method": "r²SCAN", "program": "dft", "energy_above_hull_meV_per_atom": 0, "magnetic_order": "ferromagnetic"}, "notes_on_the_results": {"notes": ["Spin–orbit coupling is added to the collinear state by second variation. In r²SCAN the spin moments within atomic spheres are Sc −0.33, Co 1.56 μB. The magnetic atoms are taken to be those of Co.", "The easy axis is c. Spins at right angles to it, along a, cost 0.0220 meV per magnetic atom more, so K = 0.129 MJ/m³, to within about 0.023 from the k-points and how they are summed.", "In meV per magnetic atom, the energy along a less that along c is made of +0.053 from spin–orbit coupling in second variation with smearing, −0.008 from removing the smearing and −0.023 from the dipolar fields between the atoms (without a sample's shape). Half the change in each element's spin–orbit energy is Sc −0.002, Co +0.067, Ni −0.014. That splits what two elements cause together equally between them, and would add up to the first part if second order were exact.", "Orbital moments are means over a site's atoms, projected on orthogonalised (Löwdin) atomic orbitals, in second variation, and positive where parallel to the atom's spin.", "The dipolar part is summed over the spin density of the run without spin–orbit coupling. It leaves out each atom's field on itself, taking an atom to be all the points that lie nearest to it. With touching spheres as the atoms, it would be −0.022 meV per magnetic atom, in place of −0.023.", "In its projected form, r²SCAN sees the spin density only along the direction that is being tested, so a tilt of the spins away from that direction has no exchange field. Symmetry lets the spins cant when they lie along some of these directions. The projected form leaves out the energy of that canting, which can exceed the whole anisotropy, and reverse its sign.", "The finest k-mesh has 3,584 points. The directions' energies are summed on it by tetrahedra, which have no smearing but converge more slowly with the k-mesh. The density, the spin and orbital moments and the elements' shares have a Gaussian smearing of 0.1 eV. The PAW data and the cutoff, of 561 eV, are the defaults of the DFT code."]}, "run_times": {"this_property": ["r²SCAN single point (6 atoms, 448 k-points, spin-polarised): 11 s on 4 vCPUs (Intel Xeon).", "NumPy and SciPy, dipolar sum over the spin density: 2 s on 4 vCPUs (Intel Xeon).", "r²SCAN single point with force-theorem magnetic anisotropy, continued from the converged state (6 atoms, 448 k-points, 3,584-point k-mesh for the non-self-consistent bands, spin-polarised): 93 s on 4 vCPUs (Intel Xeon).", "Together these used 7.1 vCPU-minutes."]}}